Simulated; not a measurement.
{"material": "amorphous HfO₂", "defect": "W in place of Hf", "method": "These results are calculated by density functional theory, in the hybrid HSE06 unless a key names another functional. The film is modelled by 6 periodic cells, with no surface, which were chosen from 12 for a low energy and a wide gap. First the learned potential PET-MAD-S 1.6 quenched them from the melt at about 70 K/ps, with springs to keep hot anions from pairing. r²SCAN then aged each by keeping whichever of over 100 local disturbances lowered it, and r²SCAN+rVV10 relaxed it to zero stress. Plain r²SCAN then relaxed its atoms once more. Each site is a random Hf atom of a cell. The film only relaxes about the defect, and isn't melted or annealed with it, so an impurity that was there during growth may be bonded otherwise. Our plane-wave PAW DFT code relaxed each charge at fixed volume and spin, first in r²SCAN (500 eV) from distorted starts and from the neighbouring charges' structures, and then in HSE06 (450 eV) from the best of those, at Γ. Spin–orbit coupling and zero-point motion are left out. Charged cells have Kumagai and Oba's correction, and vertical levels that of Gake et al., both in our own code, with the film's dielectric constants from perturbation theory in r²SCAN, at Γ in one to three of its cells.", "known_error": "In our tests, mostly on vacancies, H and main-group guests in oxides and nitrides, a site's thermodynamic level in HSE06 moved by 0.05 eV in VASP at the same structures (root mean square), by 0.2 in a cell four times as large, and by 0.2 with 60% more starts, which moved a mean of six sites by 0.1. Most hardly moved, and a few by 1 eV or more. Those starts moved HSE06's vertical levels by 0.4 eV, and formation energies in both HSE06 and r²SCAN by 0.2, apart from two sites in Si₃N₄. Where we compared them, HSE06's gaps of such cells lay from about 1.5 eV under measured ones (SiO₂ and AlN) to about 1 over (Nb₂O₅), so whether a level near an edge is in a real film's gap isn't settled.", "check_against_measurements": "In HSE06, eleven vertical levels in amorphous oxides were 0.9 eV from measured absorption, photoemission and detrapping energies (root mean square), which misses our bar of 0.6, though an absorption also has the attraction that these leave out. The error in a change was 1.2 eV, against 2.1 for predicting none. HSE06's thermodynamic levels in two silicate glasses failed against redox potentials in melts: under 80% of pairs were in order, and changes were worse than predicting none. A melt compensates each charge and these cells don't, and the errors follow the defect's charge, by about 1 eV for each unit.", "definitions": "A level is the Fermi level at which two relaxed charges are equal in energy, whatever barrier lies between them. A vertical level keeps the atoms of its first charge, and has no attraction between electron and hole. Each method's edges are its own highest filled and lowest empty levels of the same cell with nothing added. They can be tail states, and they and the film's own traps can lie on the miscoordinated atoms that a fast quench leaves. U is the level at which a charge gains an electron less that at which it loses one. It is given only at sites where every carrier is on or beside the defect, and the spin on the W changes in both steps with no bond between anions made or broken, so its mean needn't be the difference of the mean levels. A carrier counts as spread if under about half of it lies in a sphere of 15 atoms' volume. So small a cell can't hold a shallow, hydrogen-like state. A state with no unpaired electron is spin-restricted. Each method has its own state of each charge, which is the lowest that it found, except that one with a spread carrier has to be 0.7 eV lower to count, and one with a carrier trapped elsewhere 0.5 eV. Charges that weren't tried can be lower, as the film itself can trap further carriers. A bond is any contact within 0.45 Å of the covalent radii's sum that no third atom bridges at over 80°. Formation energies have the Fermi level at the method's own valence edge, and exchange atoms with bcc W and hcp Hf. They leave out what the glass itself gained, where undoing the defect shows a gain. If the W held all the change, its formal valence would be the charge plus 4. An atom's spin or share is that in its Voronoi cell.", "charges_tried": ["+2", "+1", "0", "−1"], "site": "3 of 6", "place_angstrom": [8.8, 1.16, 4.87], "bonds_of_the_Hf_that_was_there_in_r2scan": "O at 2.13, O at 2.14, O at 2.14, O at 2.14, O at 2.14, O at 2.20, O at 2.34, O at 2.44 Å", "the_host_cells_atoms_by_number_of_bonds_in_r2scan": {"Hf": {"5": 1, "6": 13, "7": 21, "8": 1}, "O": {"2": 1, "3": 49, "4": 21, "5": 1}}, "structure_before_relaxing_made_from_the_r2scan_host": {"lattice_angstrom": [[10.938, -0.028, -0.03], [-0.025, 11.198, -0.152], [-0.032, -0.155, 10.97]], "positions_angstrom": {"Hf1": [6.68, 6.66, 3.52], "Hf2": [5.98, 1.16, 1.39], "Hf3": [10.53, 9.28, 6.73], "Hf4": [8.79, 0.35, 9.76], "Hf5": [5.12, 8.15, 1.07], "Hf6": [5.06, 5.29, 9.14], "Hf7": [2.03, 9.23, 1.51], "Hf8": [10.78, 1.2, 7.3], "Hf9": [0.88, 11.02, 4.26], "Hf10": [2.1, 4.07, 8.31], "Hf11": [7.64, 8.37, 9.2], "Hf12": [6.44, 10.15, 6.79], "Hf13": [2.28, 2.23, 1.56], "Hf14": [10.41, 8.07, 0.11], "Hf15": [1.04, 5.84, 5.53], "Hf16": [5.57, 2.1, 8.78], "Hf17": [10.15, 6.3, 8.27], "Hf18": [4.31, 5.18, 5.21], "Hf19": [4.87, 4.41, 1.29], "Hf20": [6.79, 6.37, 6.71], "Hf21": [10.22, 4.42, 2.96], "Hf22": [9.7, 7.99, 3.35], "Hf23": [2.2, 5.89, 10.92], "Hf24": [1.15, -0.02, 10.28], "Hf25": [4.48, 10.11, 9.85], "Hf26": [7.17, 3.62, 3.73], "Hf27": [3.73, 8.35, 4.34], "Hf28": [1.99, 2.65, 5.27], "Hf29": [8.14, 5.59, 0.51], "Hf30": [3.17, 10.43, 6.83], "Hf31": [6.45, 10.24, 3.34], "Hf32": [9.12, 10.87, 1.59], "Hf33": [5.0, 1.33, 5.14], "Hf34": [8.44, 3.49, 8.12], "Hf35": [10.64, 3.07, 10.77], "O36": [4.13, 3.11, 4.81], "O37": [10.12, 0.3, 3.44], "O38": [2.72, 10.81, 8.86], "O39": [5.93, 8.7, 10.24], "O40": [3.45, 8.84, 10.97], "O41": [2.77, 8.72, 6.07], "O42": [6.44, 3.84, 8.11], "O43": [6.55, 6.6, 8.76], "O44": [6.88, 2.2, 5.1], "O45": [9.47, 10.98, 6.2], "O46": [2.85, 4.48, 1.15], "O47": [9.28, 4.02, 1.08], "O48": [10.67, 6.25, 3.95], "O49": [9.57, 6.83, 1.56], "O50": [7.49, 10.39, 8.51], "O51": [5.23, 0.78, 10.31], "O52": [7.72, 0.53, 11.42], "O53": [2.3, 9.81, 3.5], "O54": [0.19, 7.32, 6.65], "O55": [2.79, 6.46, 4.64], "O56": [10.61, 10.83, 8.56], "O57": [3.47, 7.97, 2.3], "O58": [5.57, 10.28, 1.34], "O59": [8.95, 9.64, -0.3], "O60": [5.37, 0.91, 7.2], "O61": [8.14, 7.46, 4.57], "O62": [7.1, 8.33, 7.02], "O63": [10.7, 9.17, 4.68], "O64": [1.09, 4.36, 10.06], "O65": [9.1, 3.02, 3.86], "O66": [0.47, 6.8, 9.77], "O67": [8.19, 9.33, 2.62], "O68": [4.89, 10.07, 5.2], "O69": [5.29, 7.09, 5.11], "O70": [1.27, 7.32, 1.15], "O71": [0.41, 4.92, 7.39], "O72": [1.51, 1.97, 10.61], "O73": [8.54, 5.43, 7.22], "O74": [4.37, 6.29, 0.14], "O75": [7.69, 0.67, 2.88], "O76": [10.01, 2.09, 9.04], "O77": [4.01, 3.38, 8.98], "O78": [9.32, 4.5, 9.63], "O79": [0.77, 4.07, 4.46], "O80": [5.13, 5.16, 3.13], "O81": [9.46, 8.28, 8.15], "O82": [4.26, 2.41, 1.27], "O83": [7.54, 1.86, 9.11], "O84": [6.68, 6.8, 1.4], "O85": [0.9, 9.48, -0.3], "O86": [7.26, 10.9, 5.1], "O87": [6.61, 5.03, 5.09], "O88": [9.15, 2.34, 6.62], "O89": [2.61, 4.49, 6.27], "O90": [5.66, 8.41, 3.12], "O91": [1.95, 1.58, 3.46], "O92": [3.05, 0.81, 5.67], "O93": [2.23, 11.33, 0.97], "O94": [5.2, 0.71, 3.31], "O95": [0.23, 1.56, 5.35], "O96": [3.02, 5.78, 8.99], "O97": [1.09, 10.68, 6.47], "O98": [4.92, 5.58, 7.08], "O99": [10.31, 0.84, 0.31], "O100": [0.56, 3.38, 1.78], "O101": [10.72, 9.29, 1.93], "O102": [6.3, 4.62, -0.23], "O103": [8.11, 5.24, 2.87], "O104": [4.79, 9.66, 7.92], "O105": [6.48, 3.09, 1.97], "O106": [8.74, 6.89, 10.13], "O107": [1.59, 2.31, 7.4], "W108": [8.8, 1.16, 4.87]}}, "gap_in_hse06_ev": 5.76, "gap_in_r2scan_ev": 4.62, "levels": [{"charges": "+2/+1", "above_valence_edge_in_hse06_ev": 2.72, "below_conduction_edge_in_hse06_ev": 3.04, "above_valence_edge_in_r2scan_ev": 2.11}, {"charges": "+1/0", "above_valence_edge_in_hse06_ev": 3.45, "below_conduction_edge_in_hse06_ev": 2.31, "above_valence_edge_in_r2scan_ev": 2.74}, {"charges": "0/−1", "above_valence_edge_in_hse06_ev": 4.32, "below_conduction_edge_in_hse06_ev": 1.43, "above_valence_edge_in_r2scan_ev": 3.54}], "vertical_levels": [{"from_charge": "+2", "to_charge": "+1", "above_valence_edge_in_hse06_ev": 3.65, "below_conduction_edge_in_hse06_ev": 2.11}, {"from_charge": "+1", "to_charge": "+2", "above_valence_edge_in_hse06_ev": 1.8, "below_conduction_edge_in_hse06_ev": 3.95}, {"from_charge": "+1", "to_charge": "0", "above_valence_edge_in_hse06_ev": 4.57, "below_conduction_edge_in_hse06_ev": 1.18}, {"from_charge": "0", "to_charge": "+1", "above_valence_edge_in_hse06_ev": 2.48, "below_conduction_edge_in_hse06_ev": 3.27}, {"from_charge": "0", "to_charge": "−1", "above_valence_edge_in_hse06_ev": 5.78, "below_conduction_edge_in_hse06_ev": -0.02, "notes_on_hse06": ["Here it lies within the conduction band."]}, {"from_charge": "−1", "to_charge": "0", "above_valence_edge_in_hse06_ev": 2.91, "below_conduction_edge_in_hse06_ev": 2.84}], "u_by_charge_in_hse06_ev": {"+1": 0.73, "0": 0.87}, "states_in_hse06": [{"charge": "+2", "unpaired_electrons": 0, "lowest_of_the_charges_tried_at_fermi_levels": "below 2.72 eV", "formation_energy_in_r2scan_ev": 1.99, "correction_included_in_hse06_ev": 0.2, "bonds_of_the_added_W": "O at 1.93, O at 1.95, O at 1.97, O at 2.00, O at 2.03, O at 2.04, O at 2.17, O at 2.51 Å", "other_minima": [{"uncorrected_energy_over_this_in_hse06_ev": 0.27, "unpaired_electrons": 0}], "unpaired_electrons_tried_in_either_method": [0], "starts": {"HSE06": 2, "r²SCAN": 7}, "largest_force_ev_per_angstrom": 0.047, "relaxed_positions_of_atoms_that_moved_over_0.15_angstrom": {"O37": [10.0, 0.3, 3.64], "O44": [6.99, 2.07, 5.11], "O45": [9.5, 11.06, 6.05], "O65": [9.09, 2.85, 3.93], "O68": [5.02, 10.1, 5.12], "O75": [7.78, 0.72, 3.0], "O88": [9.08, 2.23, 6.5], "O103": [8.18, 5.14, 3.04]}}, {"charge": "+1", "unpaired_electrons": 1, "carriers": "on or beside the defect", "lowest_of_the_charges_tried_at_fermi_levels": "above 2.72 eV and below 3.45 eV", "formation_energy_in_r2scan_ev": 4.11, "correction_included_in_hse06_ev": 0.01, "bonds_of_the_added_W": "O at 2.03, O at 2.04, O at 2.06, O at 2.06, O at 2.06, O at 2.06, O at 2.16, O at 2.46 Å", "atoms_with_most_spin": [{"atom": "W108", "spin": 0.75}], "other_minima": [{"uncorrected_energy_over_this_in_hse06_ev": 0.34, "unpaired_electrons": 1}], "unpaired_electrons_tried_in_either_method": [1], "starts": {"HSE06": 2, "r²SCAN": 10}, "largest_force_ev_per_angstrom": 0.044, "relaxed_positions_of_atoms_that_moved_over_0.15_angstrom": {"O75": [7.77, 0.71, 3.0]}}, {"charge": "0", "unpaired_electrons": 2, "carriers": "on or beside the defect", "lowest_of_the_charges_tried_at_fermi_levels": "above 3.45 eV and below 4.32 eV", "formation_energy_in_r2scan_ev": 6.85, "bonds_of_the_added_W": "O at 2.05, O at 2.06, O at 2.10, O at 2.10, O at 2.14, O at 2.16, O at 2.16 Å", "atoms_with_most_spin": [{"atom": "W108", "spin": 1.49}], "unpaired_electrons_tried_in_either_method": [0, 2], "starts": {"HSE06": 1, "r²SCAN": 11}, "largest_force_ev_per_angstrom": 0.015, "relaxed_positions_of_atoms_that_moved_over_0.15_angstrom": {"O45": [9.45, 11.0, 6.05], "O95": [0.41, 1.54, 5.36], "W108": [8.61, 1.13, 4.83]}}, {"charge": "−1", "unpaired_electrons": 3, "carriers": "on or beside the defect", "lowest_of_the_charges_tried_at_fermi_levels": "above 4.32 eV", "formation_energy_in_r2scan_ev": 10.38, "correction_included_in_hse06_ev": 0.15, "bonds_of_the_added_W": "O at 2.08, O at 2.09, O at 2.10, O at 2.12, O at 2.15, O at 2.17 Å", "atoms_with_most_spin": [{"atom": "W108", "spin": 2.14}, {"atom": "O44", "spin": 0.1, "from_the_added_atom_angstrom": 2.1, "bonds": "Hf at 2.03, Hf at 2.06, W at 2.10 Å"}, {"atom": "O65", "spin": 0.1, "from_the_added_atom_angstrom": 2.1, "bonds": "Hf at 1.98, Hf at 2.02, W at 2.09 Å"}, {"atom": "O86", "spin": 0.1, "from_the_added_atom_angstrom": 2.1, "bonds": "Hf at 2.04, Hf at 2.04, W at 2.08 Å"}], "unpaired_electrons_tried_in_either_method": [1, 3], "starts": {"HSE06": 1, "r²SCAN": 14}, "largest_force_ev_per_angstrom": 0.014, "relaxed_positions_of_atoms_that_moved_over_0.15_angstrom": {"Hf3": [10.4, 9.26, 6.88], "Hf4": [8.82, 0.19, 9.6], "Hf9": [0.73, 10.98, 4.23], "Hf12": [6.7, 10.28, 6.86], "Hf25": [4.74, 10.06, 9.77], "Hf34": [8.44, 3.38, 8.0], "O37": [10.09, 0.42, 3.34], "O39": [5.84, 8.4, 10.23], "O40": [3.51, 9.04, 11.03], "O45": [8.88, 10.72, 7.18], "O50": [7.06, 10.28, 8.92], "O56": [10.81, 10.78, 8.59], "O58": [5.71, 10.28, 1.24], "O63": [10.38, 9.34, 4.81], "O78": [9.4, 4.41, 9.45], "O81": [9.49, 8.17, 8.35], "O83": [7.55, 1.71, 8.9], "O86": [7.44, 10.84, 5.03], "O88": [9.14, 2.22, 6.48], "O92": [3.08, 0.87, 5.82], "O93": [2.11, 11.34, 1.08], "O97": [0.96, 10.64, 6.41], "W108": [8.59, 1.28, 4.61]}}]}